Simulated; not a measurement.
{"formula": "ZrCoAl", "space_group": "P-62m", "property": "electric field gradients and quadrupole couplings", "method": {"name": "r²SCAN", "program": "dft", "known_error": "In our tests on 74 crystals, none a known magnet or with a U, 83 quadrupole couplings lay typically 10% from the measured ones, but small ones can be far off, and in four salts with nearly degenerate d orbitals Fe's Mössbauer splittings were mostly 1.6 to 3 times too large."}, "notes": ["The gradients are for atoms at rest. Vzz is the tensor's principal value of largest size. A coupling is the size of eQVzz/h, for the isotope's tabulated quadrupole moment Q (Stone, IAEA, INDC(NDS)-0833, 2021). A site's number counts its element's sites in the structure's order.", "The gradients are those of the magnetic state, whose order, uneven filling of the orbitals or slight distortion can give a site a gradient or an asymmetry that the structure's symmetry forbids. Where it makes a site's atoms differ, the largest is given. An NQR line leaves out the hyperfine field of that order, which would split it.", "The remaining notes are on the crystal's structure and ground state.", "r²SCAN puts the magnetic metals Cr, Fe and Co too low in energy beside many of their compounds, so one that has been made can seem unstable, most of all where that element is among its competing phases.", "r²SCAN can give a metal moments that are too large, or that the real one lacks, and can choose the wrong order."], "caution": "Some of these results are doubtful; see the notes after them.", "structure": {"cell": {"a": 7.038, "c": 3.304}, "sites": [["Zr", "3f", 0.407, 0, 0], ["Co", "1a", 0, 0, 0], ["Co", "2d", "1/3", "2/3", 0.5], ["Al", "3g", 0.7452, 0, 0.5]], "relaxed_in": "r²SCAN", "starting_structure": "a calculated one from the Open Quantum Materials Database"}, "values": {"sites": {"Zr": {"Vzz_1e21_V_per_m2": 3.67, "asymmetry": 0.66, "isotope": "91Zr", "quadrupole_coupling_size_MHz": 15.6, "highest_NQR_line_MHz": 4.37}, "Co1": {"Vzz_1e21_V_per_m2": 10.8, "asymmetry": 0.0, "isotope": "59Co", "quadrupole_coupling_size_MHz": 109, "highest_NQR_line_MHz": 23.4}, "Co2": {"Vzz_1e21_V_per_m2": 9.55, "asymmetry": 0.0, "isotope": "59Co", "quadrupole_coupling_size_MHz": 97.0, "highest_NQR_line_MHz": 20.8}, "Al": {"Vzz_1e21_V_per_m2": 0.94, "asymmetry": 0.33, "Vzz_axis": "along c", "isotope": "27Al", "quadrupole_coupling_size_MHz": 3.33, "highest_NQR_line_MHz": 0.977}}}, "ground_state": {"method": "r²SCAN", "program": "dft", "energy_above_hull_meV_per_atom": 9, "magnetic_order": "ferrimagnetic", "kind_of_order_is_decided_in_this_method": false}, "notes_on_the_results": {"notes": ["By Löwdin's projections, Al's p orbital along the axis of Vzz holds 0.80 electrons, and the two across it 0.87 each on average. These counts move charge from anions to cations, so they compare only between sites with like neighbours, and to about 0.03 electron. In our tests an imbalance of under 0.2 electron followed the gradient poorly.", "At Zr, Co1 and Co2, a coarser mesh of k-points may change the gradient by up to a quarter, or by 0.04 × 10²¹ V/m² where it is small.", "The remaining notes are on the crystal's structure and ground state.", "The magnetic order is undecided, since most of the net moment is that of Co spins, alone or in chains or layers, on which the other spins' couplings largely cancel, and no order was obtained that differs only in that these alternate."]}, "run_times": {"this_property": ["r²SCAN single point with electric field gradients, 2 runs (9 atoms, spin-polarised): 51 s (1,539 k-points) and 1.7 min (3,600 k-points) on 16 vCPUs (AMD EPYC).", "r²SCAN single point (9 atoms, 720 k-points, spin-polarised): 30 s on 16 vCPUs (AMD EPYC).", "Together these used 49 vCPU-minutes."]}}